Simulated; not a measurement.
{"formula": "Ba5Pt", "space_group": "Pmma", "property": "orbital make-up of the electronic states", "method": {"name": "r²SCAN, with Löwdin's projections of the states", "program": "our DFT code", "known_error": "In our tests on 61 crystals, our DFT code and VASP agreed within 0.05 eV on a centre and 1 point on a share nine times in ten, but another choice of orbitals often changes a share by 10 to 60% of itself, and typically moves a centre by 0.1 eV, or by 0.3 for an early metal's d and 0.7 for a metal's p."}, "notes": ["Our DFT code projects the states on free atoms' orbitals, made orthogonal by Löwdin's method, and our own script averages over energy, so counts and shares are approximate.", "A shell's centre is the mean energy of the middle 80% of its filled states, over all its element's atoms, and its marks are the means around their 10% and 90% points. Its count includes its share of the bonds, so a formally empty shell has one too.", "Energies are from the Fermi level, and states are counted down to −12 eV, or −17 for Ba 5p. A shell may have gaps between its marks, so its centre is a mean and needn't be a level. Weight in a distant band can pull a mark far out, and the centre too.", "Densities of states are of both spins, and are converged to about 5%, except beside narrow peaks and in dips. Those at the Fermi level are averaged over about 0.1 eV, so beside a steep edge they take in its tail.", "The rest of the states lies in shells that aren't named, such as most elements' outer s, or in no orbital, as between the atoms. Most metals' empty p shells aren't projected on, so their neighbours' counts and shares take in part of that weight.", "The empty d shell of Ba is projected on for the shares, and not for the counts.", "The d shell of Ba is wide enough to take in part of the neighbours' states, so its weight at the Fermi level can be too high.", "These states are calculated without spin–orbit coupling, which would split Ba 5p and Pt 5d.", "The remaining notes are on the crystal's structure and ground state.", "r²SCAN can give a metal moments that are too large, or that the real one lacks, and can choose the wrong order."], "caution": "The crystal's structure or ground state is in some doubt; see the notes after the results.", "structure": {"cell": {"a": 12.302, "b": 4.641, "c": 10.864}, "sites": [["Ba", "2a", 0, 0, 0], ["Ba", "2e", 0.25, 0, 0.3827], ["Ba", "2f", 0.25, 0.5, 0.0345], ["Ba", "4j", 0.0884, 0.5, 0.6959], ["Pt", "2e", 0.25, 0, 0.8339]], "relaxed_in": "r²SCAN", "starting_structure": "a calculated one from the Alexandria database"}, "values": {"filled_shells": {"Ba 5p": {"electrons_per_atom": 6.0, "centre_eV": -14.53, "lower_mark_eV": -14.9, "upper_mark_eV": -14.1}, "Pt 5d": {"electrons_per_atom": 9.5, "centre_eV": -2.75, "lower_mark_eV": -2.9, "upper_mark_eV": -2.6}}, "states_at_the_fermi_level_per_eV_per_atom": 0.91, "mean_states_per_eV_per_atom_in_ranges_from_the_fermi_level": {"−1.5 to 0 eV": 0.79, "−0.3 to 0 eV": 1.03, "0 to 0.3 eV": 0.97, "0 to 1.5 eV": 1.64}, "shares_at_the_fermi_level_percent": {"Ba 5d": 79, "Pt 5d": 2, "the rest": 19}, "states_at_the_fermi_level_per_eV_per_atom_of_its_element": {"Ba 5d": 0.86, "Pt 5d": 0.11}}, "ground_state": {"method": "r²SCAN", "program": "our DFT code", "energy_above_hull_meV_per_atom": 75, "magnetic_order": "ferromagnetic", "kind_of_order_is_decided_in_this_method": false}, "notes_on_the_results": {"notes": ["Within 1.5 eV of the Fermi level the density of states, per eV and atom and averaged over about 0.1 eV, is highest (2.41) at +1.30 eV. Within 1.5 eV of the Fermi level it is lowest (0.32) at the lower end of that range.", "The remaining notes are on the crystal's structure and ground state.", "The magnetic order is undecided, since the lowest states are too close to rank with confidence."]}, "run_times": {"this_property": ["Our DFT code, r²SCAN single point with density of states, 2 runs (12 atoms, 96 k-points, 504-point k-mesh for the density of states, spin-polarised): 2.6 to 4.7 min each on 16 vCPUs (Intel Xeon).", "Of these, the runs added for the analysis of the shells (methods run: r²SCAN) used 42 vCPU-minutes.", "Of these, the runs added for the analysis of the Fermi level (methods run: r²SCAN) used 75 vCPU-minutes.", "A calculation may also rest on runs that weren't added for it."]}}